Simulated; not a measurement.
{"formula": "Rb2NpO4", "space_group": "I4/mmm", "property": "magnetic ground state among collinear orders", "method": {"name": "r²SCAN+U (U = 1 eV on Np)", "program": "dft", "known_error": "Our tests don't give its error for the magnetic order of a compound of Np or Pu, and it can choose the wrong order, or give one to a crystal that really has none."}, "notes": ["The moments are spins alone, and a site's is that within a sphere whose radius is about 0.4 of its atom's shortest bond.", "A label such as O2 counts that element's sites, in the structure's order.", "The values with spin–orbit coupling rest on a further run, with no atom moved and the spins started along c. All the others leave it out. A small change in an actinide's spin doesn't show that the coupling matters little.", "The moments on neptunium are the spins alone, without the orbital moment, which opposes the spin and is usually as large or larger. The real moments on neptunium, and their order, may be quite different, or they may vanish.", "With spin–orbit coupling a gap in r²SCAN+U is usually too narrow, so it needn't be nearer the real one than the gap without."], "caution": "Some of these results are doubtful; see the notes after them.", "values": {"magnetic_order": "antiferromagnetic", "kind_of_order_is_decided_in_this_method": true, "net_moment_μB_per_formula_unit": 0.0, "site_moments_μB": {"Np": [0.96, -0.96], "O2": [0.05, -0.05]}, "with_spin_orbit": {"sizes_of_spin_moments_μB": {"Np": 0.9}}, "without_it_on_the_same_k_points": {"sizes_of_spin_moments_μB": {"Np": 0.96}}, "list_of_orders": [{"order": "the ground state's order (spins opposed in all of the Np–Np pairs at 4.34 Å and half at 7.58 Å)", "energy_meV_per_magnetic_atom": -14.3}, {"order": "spins opposed in half of the Np–Np pairs at 4.34 Å and half at 7.58 Å", "energy_meV_per_magnetic_atom": -7.1}, {"order": "parallel spins", "energy_meV_per_magnetic_atom": 0}, {"order": "spins opposed in none of the Np–Np pairs at 4.34 Å and all at 7.58 Å", "energy_meV_per_magnetic_atom": 0.1}]}, "structure": {"cell": {"a": 4.339, "c": 13.855}, "sites": [["Rb", "4e", 0, 0, 0.3479], ["Np", "2a", 0, 0, 0], ["O", "4c", 0, 0.5, 0], ["O", "4e", 0, 0, 0.1374]], "relaxed_in": "r²SCAN+U (U = 1 eV on Np)", "starting_structure": "a calculated one from the Materials Project"}, "ground_state": {"method": "r²SCAN+U", "program": "dft", "energy_above_hull_meV_per_atom": 0}, "notes_on_the_results": {"notes": ["By their coarse meshes of k-points, the list's energies can be several meV off.", "Spins are opposed in all of the Np–Np pairs at 4.34 Å and in none at 6.14 Å. The spins form alternating (110) layers, 3.1 Å apart. The pairs that O bridges at over 140° are Np–O–Np at 4.34 Å (180°), all opposed.", "This is the lowest state found from five collinear starts. The list's distances and energies, per Np, are from rougher runs with fewer k-points, on the structure relaxed from parallel spins. With the full k-points, and relaxed only where that promised a gain, this state lies 14.3 meV per Np below parallel spins. Relaxing this order promised next to no gain, so its structure is the one to which the parallel start relaxed. The list leaves out the state without moments, which lies at +899.", "The electrons with a U may settle in several states, and this is the lowest that a search found in this cell."]}}